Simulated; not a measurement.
{"material": "amorphous Ti₈₄Si₉Nb₇ oxide", "nominal_atomic_percent": {"Nb": 2.31, "O": 67.05, "Si": 2.97, "Ti": 27.68}, "how_its_cells_were_made": "The learned potential PET-MAD-S 1.6 cooled 6 melts of about 99 atoms (starting temperature 2800 to 3300 K) at 61 to 72 K/ps, with its pressure corrected to DFT's, to 45% of their starting temperature, and then to 300 K in a few ps. VASP, in r²SCAN+rVV10 without spin, then relaxed each glass's atoms and volume at 0 K. Springs kept the hot anions from pairing. So fast a quench leaves more disorder than a real glass has, and the composition may really crystallise or unmix.", "cell": "Number 1 of 6. One cell's values scatter about the glass's.", "atoms_in_the_cell": {"Nb": 2, "O": 67, "Si": 3, "Ti": 28}, "structure": {"method": "A learned potential's quench, last relaxed in r²SCAN+rVV10 by our DFT code.", "cubic_cell_side_angstrom": 10.554, "positions_angstrom": {"Nb": [[8.01, 6.38, 0.42], [9.49, 5.05, 5.14]], "O": [[4.72, 0.77, 7.19], [4.57, 6.86, 8.65], [4.09, 4.39, 10.38], [0.15, 5.43, 6.65], [9.4, 5.27, 0.69], [1.19, 5.76, 1.77], [8.34, 8.48, 4.13], [9.75, 0.12, 3.19], [6.4, 5.25, 7.47], [2.97, 6.88, 3.46], [9.44, 4.65, 3.27], [6.38, 3.98, 3.81], [6.68, 10.04, 5.62], [9.22, 9.86, 8.63], [0.15, 6.67, 4.5], [0.01, 2.09, 8.34], [4.78, 5.59, 5.29], [5.94, 3.08, 6.31], [8.74, 7.33, 9.36], [5.39, 1.33, 4.18], [3.73, 4.78, 7.7], [6.12, 0.58, 10.52], [1.51, 4.44, 3.86], [10.18, 8.04, 2.01], [2.05, 0.07, 7.28], [5.53, 8.03, 3.97], [7.61, 8.11, 1.28], [1.96, 3.2, 6.74], [2.12, 6.76, 7.99], [8.35, 2.16, 9.43], [8.22, 3.94, 6.13], [9.85, 0.49, 6.1], [6.84, 5.44, 1.68], [8.76, 4.46, 8.58], [4.31, 4.93, 2.44], [10.5, 8.03, 7.31], [7.9, 1.72, 4.38], [7.02, 10.32, 2.38], [0.97, 8.89, 4.96], [1.08, 4.46, 9.22], [5.58, 7.66, 6.63], [2.44, 5.83, 5.78], [2.97, 8.23, 6.24], [1.91, 1.12, 4.69], [10.25, 2.95, 0.63], [7.84, 6.07, 5.12], [5.89, 2.89, 1.6], [0.11, 2.35, 2.96], [3.6, 9.96, 4.16], [10.28, 3.09, 5.28], [3.05, 1.63, 9.83], [7.61, 1.52, 7.22], [1.23, 0.74, 0.94], [9.53, 10.18, 0.83], [1.97, 8.77, 2.21], [3.63, 9.39, 9.2], [7.89, 8.06, 7.13], [4.72, 8.89, 1.45], [8.11, 1.93, 1.54], [1.17, 8.56, 10.01], [3.54, 1.31, 1.94], [6.08, 3.26, 9.19], [3.11, 6.78, 0.34], [6.56, 5.97, 9.79], [2.1, 3.35, 1.23], [3.47, 3.12, 4.35], [6.35, 8.68, 9.52]], "Si": [[2.49, 1.81, 0.78], [9.16, 8.32, 8.13], [5.87, 4.36, 2.34]], "Ti": [[2.28, 9.88, 5.59], [3.62, 1.34, 3.72], [9.3, 0.9, 7.81], [1.77, 4.81, 7.61], [6.08, 1.22, 6.1], [6.51, 7.33, 8.34], [3.38, 0.44, 8.43], [6.87, 8.34, 5.32], [3.01, 5.09, 1.02], [1.08, 7.31, 6.12], [9.93, 1.3, 1.55], [6.24, 9.39, 0.66], [10.06, 3.48, 9.4], [9.68, 1.41, 4.57], [6.85, 1.52, 2.93], [6.5, 4.73, 5.53], [0.72, 9.35, 0.95], [1.06, 7.23, 2.93], [7.47, 3.4, 7.84], [6.88, 2.16, 10.55], [5.07, 4.88, 8.91], [1.6, 2.93, 5.04], [2.79, 7.77, 9.43], [3.97, 6.67, 6.78], [3.29, 5.11, 4.23], [8.68, 9.17, 2.58], [0.16, 4.15, 2.09], [4.04, 8.45, 3.11]]}}, "density": {"method": "The volume that VASP's r²SCAN+rVV10 gave after the learned potential's quench.", "known_error": "It was 4% from the measured density (root mean square) in 45 oxide glasses and dense films.", "g_per_cm3": 3.79}, "thermal_conductivity": {"method": "Calculated by the harmonic theory of Allen and Feldman, in r²SCAN+rVV10 without spin, by our plane-wave PAW DFT code. That relaxed the cell's atoms again at its volume, to 0.003 eV/Å, and found its force constants by perturbation theory, at 500 eV and Γ. They were interpolated to 4×4×4 wavevectors, with the long-ranged forces of the Born charges. A mode's diffusivity sums its couplings to the others by the heat flux, and we gave that sum's delta function a Gaussian's standard deviation of 1.3 meV, which is four spacings of the lower half of the modes. The modes have Bose–Einstein statistics, and the structure is frozen at every temperature. Anharmonicity, the long free paths of sound waves, any electrons' heat and a film's interfaces are left out.", "known_error": "It usually reads low, and it failed its check on films. For about 55 bulk oxide glasses at room temperature, it gave a median 0.8 of the measured value, and 0.65 to 1.1 for eight in ten. About a quarter of those were measured as diffusivities, which we multiplied by our own heat capacities. For 19 oxide and nitride films the median was 0.8 too, but that range was 0.5 to 1.6, and it predicted the changes between one laboratory's films no better than assuming none. In–Zn and In–Ga–Zn oxides read 0.45 to 0.75, and no oxide of Hf or Zr could be checked. Other temperatures are nearly unchecked, and the cold values can be much lower still, as Si₃N₄'s was at 100 K.", "at_300_k_w_per_m_k": 1.07, "along_x_y_and_z_at_300_k_w_per_m_k": [1.03, 1.1, 1.09], "by_temperature_w_per_m_k": {"100 K": 0.481, "150 K": 0.702, "200 K": 0.867, "250 K": 0.987, "300 K": 1.07, "400 K": 1.19, "500 K": 1.25, "600 K": 1.29}}, "dielectric_response": {"method": "Perturbation theory in r²SCAN+rVV10 by our DFT code, on a shifted 2×2×2 mesh, with the ions' part from the harmonic modes at Γ. One soft mode can dominate that part in a cell.", "known_error": "These weren't themselves checked against measurements. In 356 oxide cells both constants were a median 2% above those of a method in VASP, whose static constant erred by about 25% against measured oxides. That one was 1.6 to 1.8 times too high for five of nine films with much La or Zr, and only 0.4 to 0.6 of the four highest measured constants, those of Nb₂O₅, SrTa₂O₆, LaLuO₃ and a bismuth borate.", "electronic_dielectric_constant": 5.1, "static_dielectric_constant": 23.8, "mean_born_charges_e": {"Nb": 6.36, "O": -2.54, "Si": 4.33, "Ti": 5.16}}, "run_times": ["r²SCAN+rVV10 relaxation, perturbation theory with a field and Allen–Feldman sums in our DFT code (100 atoms): 539 s on 16 vCPUs (AMD EPYC)."]}